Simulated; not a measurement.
{"formula": "Mg2RhO2(BO3)", "space_group": "Pbam", "property": "relaxed structure and formation energy", "method": {"name": "r²SCAN", "program": "dft", "known_error": "On oxides and halides in our tests, it missed measured formation enthalpies by 0.07 eV per atom and volumes by 1% on average. Its competing phases and elements may have used any of our builds. Put on one zero, their energies agreed within 0.13 meV per atom in nine of ten, but about one magnetic run in fifty ended in another state."}, "notes": ["A learned potential took the relaxation's first steps, and DFT finished it. No distortion of lower symmetry was looked for, except any that an order of spins or orbitals brings, so the crystal may be unstable against one.", "The hull is built from a list of measured and predicted phases of these elements, in the same method. Most of those were relaxed by a learned potential and then loosely by DFT, which in a few left the potential's cell as it was.", "In our tests the cohesive energies of 22 transition metals missed by 0.4 eV per atom on average, and a compound carries its elements' errors in proportion.", "A label such as Mg1 counts that element's sites, in the structure's order.", "Our list of phases has no other structure of this formula, so none was compared.", "In our tests on compounds of Rh, Ir, Pd, Pt or Au with oxygen or a halogen, the gap in r²SCAN was typically 30 to 50% narrower than HSE06's, which may itself be too wide."], "structure": {"cell": {"a": 9.201, "b": 12.188, "c": 3.093}, "sites": [["Mg", "2a", 0, 0, 0], ["Mg", "2d", 0, 0.5, 0.5], ["Mg", "4g", 0.0026, 0.2818, 0], ["Rh", "4h", 0.2437, 0.1114, 0.5], ["B", "4h", 0.229, 0.8595, 0.5], ["O", "4g", 0.1072, 0.1421, 0], ["O", "4g", 0.1137, 0.577, 0], ["O", "4h", 0.123, 0.358, 0.5], ["O", "4h", 0.1481, 0.9563, 0.5], ["O", "4h", 0.1498, 0.7625, 0.5]], "relaxed_in": "r²SCAN", "before_relaxation": {"source": "a guess, made by putting other elements into another crystal's structure, and relaxing or resizing it with learned potentials", "space_group": "Pbam", "cell": {"a": 9.217, "b": 12.161, "c": 3.098}, "sites": [["Mg", "2a", 0, 0, 0], ["Mg", "2d", 0, 0.5, 0.5], ["Mg", "4g", 0.0028, 0.2819, 0], ["Rh", "4h", 0.2441, 0.1115, 0.5], ["B", "4h", 0.2285, 0.8593, 0.5], ["O", "4g", 0.1075, 0.1421, 0], ["O", "4g", 0.1127, 0.5769, 0], ["O", "4h", 0.1241, 0.3576, 0.5], ["O", "4h", 0.1476, 0.9561, 0.5], ["O", "4h", 0.1486, 0.7626, 0.5]]}}, "values": {"formation_energy_eV_per_atom": -2.377, "energy_above_hull_meV_per_atom": 0, "cohesive_energy_eV_per_atom": 5.63, "band_gap_eV": 1.93, "gap_is_direct": false, "least_direct_gap_eV": 1.94, "density_g_per_cm3": 4.64, "volume_Å3_per_atom": 9.64, "magnetic_order": "none", "dimensions_of_bonding": 3, "is_polar": false, "nearest_neighbours_Å": {"B–O": 1.36, "Mg–O": 1.96, "Rh–O": 2.03}, "neighbours": {"Mg1, Mg2 and Mg3": "6 O at 1.96 to 2.16 Å [MgO₆ octahedron, uneven bonds, angles 82 to 97°]", "Rh": "6 O at 2.03 to 2.09 Å [RhO₆ octahedron, angles 82 to 99°]", "B": "3 O (1 at 1.36 and 2 at 1.39 Å)", "O1": "2 Mg at 1.96 and 1.99 Å and 2 Rh at 2.03 Å", "O2": "3 Mg (1 at 2.03 and 2 at 2.09 Å) and 2 Rh at 2.07 Å", "O3": "1 B at 1.36 Å and 3 Mg (1 at 2.07 and 2 at 2.12 Å)", "O4 and O5": "1 B at 1.39 Å, 1 Rh at 2.08 to 2.09 Å and 2 Mg at 2.13 to 2.16 Å"}, "shortest_distances_of_other_pairs_Å": {"Mg–Rh": 2.72, "Mg–Mg": 3.08, "Rh–Rh": 3.09}, "lowest_mixture_of_other_formulas": [{"formula": "Mg3(BO3)2", "space_group": "Pnnm", "share_of_atoms": 0.611, "formation_energy_eV_per_atom": -2.884, "structure_is_from": "the Materials Project"}, {"formula": "MgRh2O4", "space_group": "Fd-3m", "share_of_atoms": 0.389, "formation_energy_eV_per_atom": -1.496, "structure_is_from": "the Materials Project"}], "energy_above_that_mixture_meV_per_atom": -33}, "notes_on_the_results": {"notes": ["Through its 6 O, Mg1 shares edges with 2 Mg and 4 Rh, and corners with 2 Mg (Mg–O–Mg 121°) and 4 B. Through its 6 O, Mg2 shares edges with 6 Mg and 2 Rh, and corners with 4 Rh and 2 B. Through its 6 O, Mg3 shares edges with 4 Mg and 2 Rh, and corners with 1 Mg (Mg–O–Mg 121°), 2 Rh and 4 B. Through its 6 O, Rh shares edges with 5 Mg and 2 Rh, and corners with 4 Mg and 2 B. Through its 3 O, B shares corners with 7 Mg and 2 Rh.", "The formation energy is relative to hcp Mg, fcc Rh, α-rhombohedral B and O₂ molecules.", "The relaxed crystal is itself among the listed phases, one built by analogy with a form of Mg₂FeBO₅.", "No moments survive from a start with parallel spins.", "The band gap is indirect, from the zone-boundary point k = (0, 0, 0.5) to Γ. The least direct gap lies at Γ. Here k is in the reciprocal axes of the conventional cell."]}, "run_times": {"relaxation_and_ground_state": ["The learned potential PET-MAD, first guess at the structure, which DFT may not use (36 atoms): 15 s on 4 vCPUs (AMD EPYC).", "r²SCAN single point (36 atoms, 24 k-points, spin-polarised): 32 s on 4 vCPUs (AMD EPYC).", "r²SCAN single point (36 atoms, 108 k-points): 12 s on 16 vCPUs (AMD EPYC).", "r²SCAN relaxation (36 atoms, 24 k-points, 6 steps): 13 s on 16 vCPUs (AMD EPYC).", "r²SCAN single point with band energies, 2 runs (36 atoms, 24 k-points): 10 s (bands at 27 k-points) and 16 s (bands at 64 k-points) on 16 vCPUs (AMD EPYC).", "Together these used 17 vCPU-minutes."]}}